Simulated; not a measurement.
{"material": "amorphous Al₅₈Zr₃₅Hf₇ oxide", "nominal_atomic_percent": {"Al": 21.4, "Hf": 2.58, "O": 63.1, "Zr": 12.92}, "how_its_cells_were_made": "The learned potential PET-MAD-S 1.6 cooled 6 melts of about 101 atoms (starting temperature 3400 to 4200 K) at 74 to 93 K/ps, with its pressure corrected to DFT's, to 45% of their starting temperature, and then to 300 K in a few ps. VASP, in r²SCAN+rVV10 without spin, then relaxed each glass's atoms and volume at 0 K. Springs kept the hot anions from pairing. So fast a quench leaves more disorder than a real glass has, and the composition may really crystallise or unmix.", "cell": "Number 5 of 6. One cell's values scatter about the glass's.", "atoms_in_the_cell": {"Al": 22, "Hf": 3, "O": 65, "Zr": 13}, "structure": {"method": "A learned potential's quench, last relaxed in r²SCAN+rVV10 by our DFT code.", "cubic_cell_side_angstrom": 10.516, "positions_angstrom": {"Al": [[7.38, 0.16, 2.61], [7.56, 5.09, 2.39], [9.19, 2.26, 9.46], [3.71, 2.63, 5.86], [0.36, 6.41, 9.54], [1.77, 3.8, 3.82], [2.31, 8.97, 4.82], [8.19, 4.73, 4.96], [7.6, 3.38, 7.29], [6.37, 8.05, 9.67], [1.55, 1.91, 9.24], [5.24, 2.49, 8.51], [8.08, 1.8, 4.39], [5.36, 0.19, 4.99], [8.21, 10.06, 10.36], [3.55, 10.45, 7.49], [0.01, 3.19, 6.68], [1.25, 1.17, 5.19], [4.13, 9.34, 2.89], [6.66, 3.43, 0.11], [2.52, 1.29, 1.82], [2.81, 4.47, 8.08]], "Hf": [[4.94, 6.78, 1.33], [0.02, 6.53, 4.73], [8.91, 7.71, 1.47]], "O": [[0.72, 9.87, 5.02], [3.44, 5.48, 1.97], [7.03, 6.79, 2.14], [0.98, 8.14, 8.72], [8.46, 6.56, 4.69], [8.74, 0.63, 9.09], [10.5, 7.61, 6.45], [5.15, 10.19, 6.7], [7.02, 8.43, 5.83], [0.92, 2.95, 5.1], [0.38, 7.52, 0.53], [4.3, 3.54, 7.28], [6.66, 1.89, 7.58], [1.65, 0.97, 3.42], [3.82, 2.67, 2.15], [8.36, 3.08, 0.3], [8.88, 4.08, 3.18], [3.58, 9.43, 9.17], [7.25, 5.11, 6.72], [3.87, 0.03, 1.6], [6.59, 4.8, 3.98], [5.41, 8.61, 0.59], [9.0, 5.62, 1.25], [5.58, 2.14, 10.27], [0.19, 2.54, 10.23], [9.52, 9.72, 1.07], [9.33, 6.33, 8.71], [8.84, 9.14, 7.51], [9.12, 0.87, 3.29], [4.08, 1.19, 8.6], [5.9, 9.93, 3.42], [3.01, 7.63, 0.66], [7.0, 0.24, 0.91], [5.03, 1.94, 4.94], [8.2, 3.04, 5.59], [6.63, 7.34, 8.03], [2.42, 9.2, 6.75], [2.04, 7.18, 5.14], [1.26, 0.23, 8.77], [1.07, 5.38, 3.42], [2.29, 8.69, 2.98], [10.45, 1.22, 6.53], [9.95, 4.92, 5.89], [8.02, 8.25, 10.29], [7.26, 0.51, 5.31], [6.15, 4.37, 1.48], [3.78, 9.89, 4.54], [6.84, 1.96, 3.09], [9.22, 3.22, 7.98], [8.14, 8.98, 2.97], [1.04, 5.12, 0.44], [4.8, 7.68, 3.16], [2.66, 1.99, 0.09], [1.48, 5.67, 8.34], [6.42, 9.8, 9.1], [2.74, 1.21, 6.23], [1.32, 3.15, 2.19], [3.75, 4.44, 9.58], [5.66, 6.36, 9.99], [1.34, 0.02, 1.15], [3.75, 6.03, 7.34], [3.38, 3.8, 4.56], [1.57, 3.14, 7.88], [10.45, 7.77, 3.03], [6.52, 3.95, 8.88]], "Zr": [[0.16, 10.07, 2.77], [5.28, 3.27, 3.38], [5.59, 5.63, 8.11], [7.14, 10.33, 7.22], [0.18, 9.81, 7.22], [5.01, 0.15, 10.39], [1.9, 9.18, 10.22], [6.75, 7.93, 3.99], [1.71, 6.88, 2.02], [2.1, 7.22, 7.17], [2.85, 3.95, 0.76], [10.07, 3.88, 1.36], [8.49, 7.04, 7.11]]}}, "density": {"method": "The volume that VASP's r²SCAN+rVV10 gave after the learned potential's quench.", "known_error": "It was 4% from the measured density (root mean square) in 45 oxide glasses and dense films.", "g_per_cm3": 4.79}, "thermal_conductivity": {"method": "Calculated by the harmonic theory of Allen and Feldman, in r²SCAN+rVV10 without spin, by our plane-wave PAW DFT code. That relaxed the cell's atoms again at its volume, to 0.003 eV/Å, and found its force constants by perturbation theory, at 500 eV and Γ. They were interpolated to 4×4×4 wavevectors, with the long-ranged forces of the Born charges. A mode's diffusivity sums its couplings to the others by the heat flux, and we gave that sum's delta function a Gaussian's standard deviation of 1.3 meV, which is four spacings of the lower half of the modes. The modes have Bose–Einstein statistics, and the structure is frozen at every temperature. Anharmonicity, the long free paths of sound waves, any electrons' heat and a film's interfaces are left out.", "known_error": "It usually reads low, and it failed its check on films. For about 55 bulk oxide glasses at room temperature, it gave a median 0.8 of the measured value, and 0.65 to 1.1 for eight in ten. About a quarter of those were measured as diffusivities, which we multiplied by our own heat capacities. For 19 oxide and nitride films the median was 0.8 too, but that range was 0.5 to 1.6, and it predicted the changes between one laboratory's films no better than assuming none. In–Zn and In–Ga–Zn oxides read 0.45 to 0.75, and no oxide of Hf or Zr could be checked. Other temperatures are nearly unchecked, and the cold values can be much lower still, as Si₃N₄'s was at 100 K.", "at_300_k_w_per_m_k": 1.11, "along_x_y_and_z_at_300_k_w_per_m_k": [1.06, 1.09, 1.18], "by_temperature_w_per_m_k": {"100 K": 0.449, "150 K": 0.689, "200 K": 0.875, "250 K": 1.01, "300 K": 1.11, "400 K": 1.24, "500 K": 1.32, "600 K": 1.36}}, "dielectric_response": {"method": "Perturbation theory in r²SCAN+rVV10 by our DFT code, on a shifted 2×2×2 mesh, with the ions' part from the harmonic modes at Γ. One soft mode can dominate that part in a cell.", "known_error": "These weren't themselves checked against measurements. In 356 oxide cells both constants were a median 2% above those of a method in VASP, whose static constant erred by about 25% against measured oxides. That one was 1.6 to 1.8 times too high for five of nine films with much La or Zr, and only 0.4 to 0.6 of the four highest measured constants, those of Nb₂O₅, SrTa₂O₆, LaLuO₃ and a bismuth borate.", "electronic_dielectric_constant": 3.74, "static_dielectric_constant": 15.2, "mean_born_charges_e": {"Al": 2.97, "Hf": 4.77, "O": -2.19, "Zr": 4.84}}, "run_times": ["r²SCAN+rVV10 relaxation, perturbation theory with a field and Allen–Feldman sums in our DFT code (103 atoms): 469 s on 16 vCPUs (AMD EPYC)."]}